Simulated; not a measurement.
{"formula": "Te2Se", "space_group": "R3m", "property": "core-level binding energy in X-ray photoemission", "of": {"line": "Se 3d5/2"}, "method": {"name": "HSE06 without the valence electrons' spin–orbit coupling, with a core electron taken out of one atom in a supercell of 36 atoms, and the valence electrons relaxed (ΔSCF)", "program": "dft", "known_error": "In our tests without moments, this calculation in HSE06 put 15 measured lines of elements past Ti too low by 0.4 to 2.8 eV, so only differences between one element's crystals should be set against measurements."}, "notes": ["The hole leaves the supercell charged. The DFT code adds 0.09 eV for its periodic images, with the electrons' permittivity of 13.1 to 27.1 that it gives in r²SCAN.", "Counted from the valence band's top, an energy tells as much of that top as of the atom's charge, and a spectrum that is counted from the Fermi level would lie higher.", "If the valence band's top is mainly of the p states of Te, spin–orbit coupling would raise it, and the energy with it, by tenths of an eV.", "The energies are the calculation's own, with no measured line to set their scale. In the supercell, the DFT code's search for a lower state of the electrons was off. Satellites, vibrations and surfaces are left out.", "The remaining notes are on the crystal's structure and ground state.", "Without spin–orbit coupling, a narrow gap in r²SCAN+rVV10 of a compound of Sb, Te, Hg or Tl can be too wide as well as too narrow.", "With spin–orbit coupling a gap in r²SCAN+rVV10 is usually too narrow, so it needn't be nearer the real one than the gap without."], "values": {"binding_energy_from_the_valence_band_top_eV": 52.24, "counted_from": "the valence band's top"}, "structure": {"cell": {"a": 4.064, "c": 19.471}, "sites": [["Te", "3a", 0, 0, 0], ["Te", "3a", 0, 0, 0.237], ["Se", "3a", 0, 0, 0.4878]], "relaxed_in": "r²SCAN+rVV10", "starting_structure": "a calculated one from the Open Quantum Materials Database"}, "ground_state": {"method": "r²SCAN+rVV10", "program": "dft", "energy_above_hull_meV_per_atom": 61, "magnetic_order": "none"}, "notes_on_the_results": {"notes": ["The same calculation in plain r²SCAN gives 53.40 eV. Part of that difference is the core's own, and alike in all of the element's crystals.", "The energies include +0.07 eV, by which a finer search of the k-points moves their zero in the ground state's own functional.", "The remaining notes are on the crystal's structure and ground state.", "The crystal lies 61 meV per atom above another structure of this formula, one from our own calculations in space group C2, whose strongest bonds, judged by their lengths, form chains."]}, "run_times": {"this_property": ["HSE06 single point (3 atoms, 96 k-points): 14 s on 16 vCPUs (AMD EPYC).", "r²SCAN DFPT permittivity and Born charges with their ground state (3 atoms, 392 k-points, 1,568-point k-mesh for the density and further k-points of its own for the field's response): 2.2 min on 4 vCPUs (AMD EPYC).", "pydefect, image-charge correction: 2 s on 4 vCPUs (AMD EPYC).", "HSE06 ΔSCF core-level binding energy from a ground state and a spin-polarised core-hole run (36 atoms, 8 k-points): 39 min on 32 vCPUs (Intel Xeon).", "r²SCAN+rVV10 single point (3 atoms, 96 k-points): 6 s on 4 vCPUs (AMD EPYC).", "r²SCAN single point (3 atoms, 96 k-points): 7 s on 4 vCPUs (AMD EPYC).", "r²SCAN ΔSCF core-level binding energy from a ground state and a spin-polarised core-hole run (36 atoms, 8 k-points): 2.2 min on 16 vCPUs (AMD EPYC).", "Together these used 22 vCPU-hours."]}}